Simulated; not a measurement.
{"formula": "Li2BaS2", "space_group": "I4/mmm", "property": "refractive index and optical absorption", "method": {"name": "r²SCAN by independent particles, moved to HSE06's gap, without excitons, local fields, phonons or spin–orbit coupling", "program": "dft", "known_error": "In our tests on 54 crystals with direct gaps over 1.2 eV, it missed the refractive index measured below the gap by 3% on average, while Abbe numbers were about a quarter too high, and absorption near the edge was often only half the measured."}, "notes": ["The onsets share the error of HSE06's gap. In our tests on 150 semiconductors to which it gave 1 to 4 eV, HSE06 missed the measured gap by 0.3 eV on average, and was up to about 1 eV too narrow in ionic ones.", "The remaining notes are on the crystal's structure and ground state.", "The gap in r²SCAN is typically 20 to 30% too narrow, by our tests."], "values": {"refractive_index_at_long_wavelengths": 2.14, "electronic_permittivity": 4.56, "refractive_index_at_589_nm": 2.22, "refractive_index_at_589_nm_by_polarisation": {"across c": 2.22, "along c": 2.23}, "birefringence_at_long_wavelengths": 0.005, "birefringence_at_589_nm": 0.01, "abbe_number": 18, "onset_of_direct_absorption_at_1_per_μm_eV": 3.27, "onset_above_band_gap_eV": 0.32, "onset_of_direct_absorption_at_10_per_μm_eV": 4.22, "direct_absorption_at_589_nm_per_μm": 0, "efficiency_of_an_ideal_solar_cell_0.5_μm_thick_by_direct_absorption_percent": 2.2}, "structure": {"cell": {"a": 3.968, "c": 12.915}, "sites": [["Li", "4d", 0, 0.5, 0.25], ["Ba", "2a", 0, 0, 0], ["S", "4e", 0, 0, 0.3599]], "relaxed_in": "r²SCAN", "starting_structure": "a calculated one from the Alexandria database"}, "ground_state": {"method": "r²SCAN", "program": "dft", "energy_above_hull_meV_per_atom": 26, "magnetic_order": "none"}, "notes_on_the_results": {"notes": ["Every transition is moved up by 0.57 eV, which makes the least direct gap 2.95 eV, as in HSE06. That is also its band gap.", "The transition across r²SCAN's least direct gap, at Γ, is forbidden or nearly so: its Kane energy 2|p|²/m is under 0.01 eV. The first transition at that point whose mean Kane energy is 1 eV or more lies 0.30 eV higher.", "Direct absorption that is under 1 per μm, but can still matter in a thick piece, begins at the least direct gap of 2.95 eV.", "Some polarisation reaches 1 per μm at 3.26 eV, and at 3.79 eV all of them do, a spread of 0.53 eV. By axis, it is first reached at 3.26 eV across c and 3.79 eV along c.", "Up to 10 eV, the mean ε₂, smoothed by 0.1 eV, has peaks of 8.2 at 6.1 eV and 8.5 at 7.3 eV.", "Sunlight (AM1.5G) offers 2.1 mA/cm² above the band gap of 2.95 eV, of which a film 500 nm thick on a mirror, with no reflection at its front, absorbs 0.9. With only the radiative loss of a perfect absorber with that gap, a film's efficiency would be 2.2%."]}, "run_times": {"this_property": ["HSE06 single point with band energies (5 atoms, 147 k-points, bands at 2 k-points): 14 s on 16 vCPUs (AMD EPYC).", "r²SCAN single point with independent-particle optics (5 atoms, 147 k-points, 40 bands, k·p interpolation between the k-points): 19 s on 4 vCPUs (Intel Xeon).", "r²SCAN single point with independent-particle optics (5 atoms, 147 k-points, 1 k-point for the optics, 14 empty bands): 5 s on 4 vCPUs (Intel Xeon).", "Together these used 5.3 vCPU-minutes."]}}